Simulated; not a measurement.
{"formula": "KAg2ZnF5", "space_group": "Immm", "property": "spin–orbit splittings at the band edges", "method": {"name": "r²SCAN with spin–orbit coupling", "program": "dft", "known_error": "In our tests on 11 semiconductors with no atom heavier than tellurium, r²SCAN's split-off energies were typically 5% under the measured ones (in Carrier and Wei, arXiv:cond-mat/0403409), while its gaps are usually too narrow, and its spin splittings have had only one test against measurement (Sakano et al., arXiv:1205.3005)."}, "notes": ["The bands, and so the gap, were made self-consistent with spin–orbit coupling, with no atom moved.", "The crystal has an inversion, which with time reversal keeps every level twofold, so no band's spins are split.", "Coordinates of k are in the reciprocal axes of the conventional cell.", "The remaining notes are on the crystal's structure and ground state.", "r²SCAN puts Cu's and Ag's filled d levels too high, so such a compound's gap is typically 1 to 2 eV too narrow, and can close."], "structure": {"cell": {"a": 3.943, "b": 5.787, "c": 11.594}, "sites": [["K", "2a", 0, 0, 0], ["Ag", "4j", 0.5, 0, 0.2835], ["Zn", "2c", 0.5, 0.5, 0], ["F", "2d", 0.5, 0, 0.5], ["F", "8l", 0, 0.2439, 0.3749]], "relaxed_in": "r²SCAN", "starting_structure": "a calculated one from the Alexandria database"}, "values": {"r²SCAN_gap_without_the_coupling_eV": 1.9, "r²SCAN_gap_with_the_coupling_eV": 1.84, "valence_top_at": "zone-boundary point k = (0.5, 0, 0.5)", "conduction_bottom_at": "Γ", "valence_spin_splitting_meV": 0, "valence_spin_splitting_coefficient_α_eV_Å": 0, "conduction_spin_splitting_meV": 0, "conduction_spin_splitting_coefficient_α_eV_Å": 0}, "ground_state": {"method": "r²SCAN", "program": "dft", "energy_above_hull_meV_per_atom": 51, "magnetic_order": "none"}, "notes_on_the_results": {"notes": ["Without the coupling, neither edge is a threefold level that lies clear of the other bands, so no split-off energy is given."]}, "run_times": {"this_property": ["r²SCAN+SOC single point with band energies (9 atoms, 64 k-points, with a search for the band edges over many further k-points): 16 s on 16 vCPUs (Intel Xeon)."]}}